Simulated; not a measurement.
{"formula": "Li2AuIn", "space_group": "F-43m", "property": "Mössbauer parameters", "of": {"nucleus": "197Au"}, "method": {"name": "r²SCAN", "program": "dft", "known_error": "In our tests on ten salts, and no alloy, its splittings missed the measured ones by 0.4 mm/s on average, and by as much where they were small."}, "notes": ["The parameters are for atoms at rest. They are calculated with harder PAW data than usual. Velocities are for the γ ray of 77.3 keV.", "The line was fitted to shifts from −1.47 to +2.45 mm/s, so one outside that range may be further off.", "The values leave out spin–orbit coupling."], "structure": {"cell": {"a": 6.478}, "sites": [["Li", "4a", 0, 0, 0], ["Li", "4c", 0.25, 0.25, 0.25], ["Au", "4b", 0.5, 0.5, 0.5], ["In", "4d", 0.75, 0.75, 0.75]], "relaxed_in": "r²SCAN", "starting_structure": "a measured one from the Crystallography Open Database"}, "values": {"sites": {"Au": {"isomer_shift_mm_per_s": null, "quadrupole_splitting_mm_per_s": 0}}}, "ground_state": {"method": "r²SCAN", "program": "dft", "energy_above_hull_meV_per_atom": 0, "magnetic_order": "none"}, "notes_on_the_results": {"notes": ["At Au the isomer shift comes out as +3.77 mm/s.", "By Löwdin's projections, Au's d orbitals hold 9.71 electrons. These counts move charge from anions to cations, so they compare only between sites with like neighbours, and to about 0.03 electron.", "The isomer shift is against a source in Pt, from the density at the nucleus by a straight line that is fitted to the measured shifts of 12 sites. It misses those by nearly a fifth of their range, so the shift isn't given as a value."]}, "run_times": {"this_property": ["r²SCAN single point with electric field gradients, 2 runs (4 atoms, 800 eV cutoff): 23 s (18×18×18 k-mesh) and 48 s (25×25×25 k-mesh) on 4 vCPUs (AMD EPYC).", "r²SCAN single point (4 atoms, 15×15×15 k-mesh): 9 s on 4 vCPUs (AMD EPYC).", "Together these used 5.3 vCPU-minutes."]}}